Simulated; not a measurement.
{"formula": "Ag3Mg4F12", "space_group": "Im-3", "property": "a calculation that gave no result", "of": {"calculation": "the phonons' Boltzmann equation", "settings": {"functional": "r2SCAN", "temperature": 300, "grain": 100}}, "method": {"name": "the phonons' Boltzmann equation, for the crystal as relaxed in r²SCAN", "program": "dft"}, "notes": ["The remaining notes are on the crystal's structure and ground state.", "Without a U, r²SCAN can turn an insulating oxide or halide with moments into a metal.", "r²SCAN can give a metal moments that are too large, or that the real one lacks, and can choose the wrong order."], "caution": "The crystal's structure or ground state is in some doubt; see the notes after the results.", "structure": {"cell": {"a": 7.762}, "sites": [["Ag", "6b", 0, 0.5, 0.5], ["Mg", "8c", 0.25, 0.25, 0.25], ["F", "24g", 0, 0.2131, 0.2924]], "relaxed_in": "r²SCAN", "starting_structure": "a calculated one from the Alexandria database"}, "ground_state": {"method": "r²SCAN", "program": "dft", "energy_above_hull_meV_per_atom": 22, "magnetic_order": "ferromagnetic", "kind_of_order_is_decided_in_this_method": false}, "notes_on_the_results": {"notes": ["The conductivity isn't settled, since in 2 of the first 2 pairs of displaced supercells the electrons settled with other magnetic moments than the crystal's at rest. The supercells have other k-points and another smearing than the ground state, which can change a metal's moments too.", "The remaining notes are on the crystal's structure and ground state.", "The magnetic order is undecided, since the lowest states are too close to rank with confidence."]}, "run_times": {"this_calculation": ["Drawing of randomly displaced supercells: 1 s on 4 vCPUs (AMD EPYC).", "r²SCAN single point, 4 runs (spin-polarised): from 58 s (57 atoms, 32 k-points) to 2.4 min (95 atoms, 16 k-points) on 16 vCPUs (AMD EPYC), summing to 5.9 min.", "Together these used 94 vCPU-minutes."]}}